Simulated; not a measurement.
{"formula": "InMoO4F", "space_group": "C2/m", "property": "lattice thermal conductivity", "of": {"temperature_K": 600}, "method": {"name": "the phonons' Boltzmann equation by relaxation times, with three-phonon and isotope scattering, and wave-like tunnelling between branches, on forces from r²SCAN", "program": "The DFT code and phono3py 4.13, with our own scripts for the force constants", "known_error": "In our tests near 300 K, some in PBEsol, crystals that were too anharmonic for this method or had imaginary modes came out at 0.3 to 4 times the measured value."}, "notes": ["The crystal is taken as perfectly ordered, and any mixing of its elements on one kind of site, as in a solid solution, would usually lower the conductivity, and greatly if their masses differ widely.", "An element's sites are numbered in the order in which the structure lists them.", "Wavevectors q are in the reciprocal axes of the conventional cell.", "The remaining notes are on the crystal's structure and ground state.", "In a wide-gap oxide of Ti, V, Nb, Ta, Mo or W, the gap in r²SCAN is typically 0 to 15% below the measured edge of absorption, by our tests."], "caution": "Some of these results are doubtful; see the notes after them.", "values": {"conductivity_W_per_m_K": null}, "structure": {"cell": {"a": 9.12, "b": 7.111, "c": 8.346, "beta": 118.08}, "sites": [["In", "4i", 0.1782, 0, 0.1925], ["Mo", "4i", 0.3617, 0, 0.7035], ["O", "4i", 0.2234, 0, 0.468], ["O", "4i", 0.4331, 0, 0.2636], ["O", "8j", 0.1721, 0.2986, 0.1957], ["F", "4i", 0.0833, 0, 0.9089]], "relaxed_in": "r²SCAN", "starting_structure": "a calculated one from the Alexandria database"}, "ground_state": {"method": "r²SCAN", "program": "dft", "energy_above_hull_meV_per_atom": 11, "magnetic_order": "none"}, "notes_on_the_results": {"notes": ["The conductivity isn't settled, since the fitted force constants give imaginary phonons, among them one of 16i cm⁻¹ at q = (0, 0, 1/6) (in the Brillouin zone of C2/m), moving the atoms mostly along b, with 40% of its kinetic energy on O (19% on O3 and 14% on O2), 31% on In and 27% on Mo, so the crystal may be unstable at 0 K in this method, though the error from the fit or the k-points can be as large in a soft mode.", "With the imaginary modes simply left out, phono3py gives 1.3 W/(m K) at 600 K, as a mean over directions, with principal values from 0.90 to 1.9. That is by relaxation times and tunnelling, and without four-phonon scattering. It may be far off, and counts as no value. In our test in DFT, five real crystals with modes of up to 110i cm⁻¹ came out at 0.3 to 1.9 times their measured conductivities.", "Its harmonic spectrum, by frozen waves, leaves it unsettled whether any mode is imaginary. The lowest came out at 11i cm⁻¹ at q = (0, 0, 1/4)."]}, "run_times": {"this_property": ["Drawing of randomly displaced supercells: 2 s on 4 vCPUs (AMD EPYC).", "r²SCAN single point, 82 runs: from 7 s (70 atoms, 4 k-points) to 18 s (70 atoms, 9 k-points) on 16 vCPUs (AMD EPYC), summing to 15 min.", "r²SCAN single point, 22 runs: from 14 s (42 atoms, 4 k-points) to 26 s (42 atoms, 9 k-points) on 4 vCPUs (AMD EPYC), summing to 7.1 min.", "r²SCAN DFPT permittivity and Born charges with their ground state (14 atoms, 45 k-points, further k-points of its own for the field's response): 12 s on 16 vCPUs (AMD EPYC).", "phono3py, harmonic phonons, after a fit of force constants to given forces (14 atoms, 490 q-points): 66 s on 16 vCPUs (AMD EPYC).", "phono3py, phonon Boltzmann transport by relaxation times with three-phonon scattering, after a fit of force constants to given forces (14 atoms, 490 q-points): 3.0 min on 16 vCPUs (Intel Xeon).", "Together these used 5.5 vCPU-hours."]}}